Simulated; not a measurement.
{"material": "IrSi on AlSb(001)", "family": "semiconductors under one contact", "design": {"semiconductor": "AlSb", "face": "(001)", "contact": "IrSi"}, "name": "IrSi on AlSb(001)", "semiconductor": "AlSb", "semiconductor_face": "(001)", "contact": "IrSi", "contact_structure": "MnP type", "contact_space_group": "Pnma", "spin": "none, so any magnetic order is left out", "terminating_element": null, "segregated_element": null, "method": "Periodic cells of alternating semiconductor and contact, each with two interfaces and its own orientation of the contact, which takes the strain. The learned potential PET-MAD chose each cell's endings and arrangement. Our DFT code then relaxed all but the semiconductor's middle in r²SCAN (PAW, 480 eV). A barrier joins r²SCAN's Fermi level to the bulk's HSE06 band edges through the electrostatic potential in that middle, with spin–orbit coupling in the valence edge. It and the interface energy are means of the cell's two interfaces. The interface energy is against the bulk semiconductor and the strained contact, whose strain energy is the learned potential's, at the chemical potentials given, which are in the middle of any range that is left free, and against the pure element for any added atoms. That with no reservoir has each cell at the potentials that favour it least, of those that the two crystals allow. A relaxation has settled once its forces are under 0.12 eV/Å and the next step promises under 0.03 eV, or once they are under 0.35 eV/Å and two steps have gained under 0.03 eV.", "check_against_measurements": {"summary": "The calculated electron barriers were compared with 84 published values, for cleanly laid metals and a few silicides on 16 semiconductors, and their difference between two semiconductors under one contact was 0.42 eV off (root mean square), or 0.38 eV without two partly finished cases. Diamond, SiC, GaN and ZnO were then set aside, as their barriers had been 0.6 to 1.2 eV off in separate checks of changing the contact, and on the other eleven it was 0.30 eV off, against 0.58 eV for predicting none, with barriers that were 0.16 eV too low on average, and nearly 0.4 eV on ZnS, ZnTe and CdTe. The difference between two contacts on one III–V crystal was worse than predicting none, and so was that between two nitrides or other such compounds on Si or Ge. On Ge, counting a later comparison, six of the seven contacts that were calculated under 0.35 eV measure 0.49 to 0.60. The ordered alloys, InAs, GaSb, AlSb, AlP, BP, BAs, BeTe, CdSe, the polar faces of CdS, compound contacts on any of these but Si and Ge, hole barriers, interface energies and the effect of changing the face are unchecked.", "properties": {"electron barrier": {"bar": "missed, with an error in a change of 0.42 eV, against a bar of 0.40 and 1.50 for predicting no change, once two partly finished cases are counted", "least_change_taken_as_resolved": "0.45 eV"}}, "failed": {"a barrier's change between two contacts on one III–V crystal": "an error in a change of 0.22 eV, against a bar of 0.40 and 0.17 for predicting no change", "a barrier's change between two nitrides or other such compounds on Si or Ge": "an error in a change of 0.36 eV, against a bar of 0.40 and 0.26 for predicting no change"}}, "notes": ["with one cell, the barrier is that of the arrangement found, and another search could give a different one", "every interface is clean and at 0 K; the search lets the outer 3 to 4 Å of each crystal mix, which for a reactive metal can take up most or all of the contact, as that may be only 11 Å thick", "the search is short and can miss the lowest arrangement, and the barriers have no image lowering or band bending", "the k-mesh is shifted to leave out the zone's centre, so states at a band's very edge aren't sampled; a negative barrier means that the Fermi level lies in the band, and its size is rough", "VASP supplied the band edges' small steps from the k-mesh to the true extrema, and the spin–orbit shift"], "caution": "Some of these results are doubtful; see the notes after them.", "electron_barrier_eV": 0.91, "hole_barrier_eV": 0.67, "hse06_band_gap_eV": 1.57, "interface_energy_J_per_m2": 0.65, "interface_energy_with_no_reservoir_J_per_m2": 1.12, "values_are": "means over the cells", "cells_without_a_result": 0, "barrier_standard_error_eV": 0.14, "barrier_standard_error_is": "from the 0.14 eV by which such a contact's cells usually scatter", "chemical_potentials_against_the_elements_eV": {"Al": -0.27, "Sb": -0.27, "Ir": -0.73, "Si": -0.73}, "cells": [{"contact_face": "(110)", "contact_strains_percent": [-1.4, -3.8], "area_angstrom2": 38.2, "formula": "Al19Ir20Sb16Si18", "electron_barrier_eV": 0.91, "hole_barrier_eV": 0.67, "interface_energy_J_per_m2": 0.65, "k_mesh": [4, 4, 1], "largest_force_eV_per_angstrom": 0.098, "relaxation_settled": true, "thickest_mixed_layer_angstrom": 0.5, "contact_atoms": 38, "contact_atoms_over_3.6_angstrom_from_the_semiconductors": 21, "structure_from_the_learned_potential": {"lattice_angstrom": [[4.37, 4.37, 0.0], [-4.37, 4.37, 0.0], [1.11, 1.672, 39.189]], "species": ["Ir", "Ir", "Si", "Si", "Ir", "Ir", "Si", "Al", "Ir", "Ir", "Al", "Sb", "Sb", "Al", "Al", "Sb", "Sb", "Al", "Al", "Sb", "Sb", "Al", "Al", "Sb", "Sb", "Al", "Al", "Sb", "Sb", "Al", "Al", "Sb", "Sb", "Al", "Al", "Sb", "Sb", "Al", "Al", "Sb", "Sb", "Al", "Al", "Al", "Si", "Ir", "Ir", "Si", "Si", "Ir", "Ir", "Si", "Si", "Ir", "Ir", "Si", "Si", "Ir", "Ir", "Si", "Si", "Ir", "Ir", "Si", "Si", "Ir", "Ir", "Si", "Si", "Ir", "Ir", "Si", "Si"], "cartesian_positions_angstrom": [[-0.931, 5.562, -14.069], [-0.94, 1.199, -14.03], [-3.106, 4.551, -13.536], [-0.779, 3.438, -13.011], [1.366, 2.413, -12.695], [1.425, 6.802, -12.611], [2.422, 4.502, -12.218], [-0.754, 6.54, -11.515], [0.112, 0.124, -11.041], [0.318, 4.394, -11.007], [-1.982, 3.636, -10.633], [1.418, 2.146, -10.003], [2.343, 5.551, -9.624], [0.066, 8.527, -8.616], [-0.092, 4.359, -8.585], [0.024, 2.125, -6.973], [-0.017, 6.487, -6.94], [-2.185, 2.185, -5.408], [2.185, 2.185, -5.408], [-2.185, 4.37, -3.863], [2.185, 4.37, -3.863], [0.0, 0.0, -2.318], [0.0, 4.37, -2.318], [0.0, 2.185, -0.772], [0.0, 6.555, -0.772], [2.185, 6.555, 0.772], [2.185, 2.185, 0.772], [-2.185, 4.37, 2.318], [2.185, 4.37, 2.318], [0.0, 0.0, 3.863], [0.0, 4.37, 3.863], [0.0, 2.185, 5.408], [0.0, 6.555, 5.408], [-2.186, 2.186, 6.937], [2.184, 2.185, 6.951], [2.2, 4.381, 8.496], [-2.192, 4.359, 8.498], [0.004, 4.357, 10.005], [-4.368, 4.374, 10.054], [-0.146, 6.515, 11.591], [0.033, 2.206, 11.603], [2.122, 6.629, 13.125], [-0.062, 8.672, 13.32], [1.968, 2.288, 13.657], [-0.052, 5.021, 14.514], [2.244, 4.562, 14.669], [-2.275, 4.326, 14.735], [-1.208, 2.305, 15.498], [-0.053, 8.695, 15.873], [0.884, 6.42, 16.239], [1.008, 2.135, 16.278], [-1.274, 5.432, 16.818], [1.129, 4.324, 17.281], [-1.039, 7.668, 17.734], [-1.067, 3.265, 17.781], [-0.008, 1.108, 18.292], [1.095, 7.45, 18.747], [2.145, 5.246, 19.246], [-2.228, 5.27, 19.247], [-0.028, 4.232, 19.769], [2.349, 3.101, 20.213], [0.189, 6.446, 20.719], [0.175, 2.088, 20.74], [-3.16, 4.256, 21.23], [2.329, 6.247, 21.705], [3.359, 4.048, 22.168], [-1.02, 4.053, 22.215], [1.186, 3.025, 22.708], [-0.808, 6.278, 23.165], [1.389, 5.232, 23.682], [-2.977, 5.256, 23.691], [-1.972, 3.049, 24.182], [3.561, 5.053, 24.581]]}, "structure_relaxed_in_r2scan": {"lattice_angstrom": [[4.37, 4.37, 0.0], [-4.37, 4.37, 0.0], [0.93, 1.833, 39.099]], "species": ["Ir", "Ir", "Si", "Si", "Ir", "Ir", "Si", "Al", "Ir", "Ir", "Al", "Sb", "Sb", "Al", "Al", "Sb", "Sb", "Al", "Al", "Sb", "Sb", "Al", "Al", "Sb", "Sb", "Al", "Al", "Sb", "Sb", "Al", "Al", "Sb", "Sb", "Al", "Al", "Sb", "Sb", "Al", "Al", "Sb", "Sb", "Al", "Al", "Al", "Si", "Ir", "Ir", "Si", "Si", "Ir", "Ir", "Si", "Si", "Ir", "Ir", "Si", "Si", "Ir", "Ir", "Si", "Si", "Ir", "Ir", "Si", "Si", "Ir", "Ir", "Si", "Si", "Ir", "Ir", "Si", "Si"], "cartesian_positions_angstrom": [[-0.87, 5.521, -14.014], [-0.892, 1.191, -14.077], [-3.058, 4.511, -13.514], [-0.758, 3.385, -13.023], [1.391, 2.385, -12.654], [1.495, 6.768, -12.503], [2.46, 4.486, -12.252], [-0.724, 6.595, -11.481], [0.11, 0.152, -10.992], [0.329, 4.427, -11.043], [-1.965, 3.737, -10.617], [1.441, 2.188, -9.973], [2.304, 5.643, -9.671], [0.018, 8.556, -8.591], [-0.073, 4.373, -8.605], [0.019, 2.134, -6.958], [-0.02, 6.485, -6.942], [-2.185, 2.185, -5.408], [2.185, 2.185, -5.408], [-2.185, 4.37, -3.863], [2.185, 4.37, -3.863], [0.0, 0.0, -2.318], [0.0, 4.37, -2.318], [0.0, 2.185, -0.772], [0.0, 6.555, -0.772], [2.185, 6.555, 0.772], [2.185, 2.185, 0.772], [-2.185, 4.37, 2.318], [2.185, 4.37, 2.318], [0.0, 0.0, 3.863], [0.0, 4.37, 3.863], [0.0, 2.185, 5.408], [0.0, 6.555, 5.408], [-2.183, 2.178, 6.941], [2.189, 2.172, 6.952], [2.238, 4.365, 8.484], [-2.164, 4.348, 8.494], [0.047, 4.302, 9.985], [-4.336, 4.335, 10.066], [-0.133, 6.451, 11.576], [0.042, 2.178, 11.608], [2.152, 6.568, 13.137], [-0.021, 8.544, 13.367], [1.946, 2.258, 13.711], [-0.004, 4.977, 14.54], [2.296, 4.53, 14.673], [-2.236, 4.277, 14.733], [-1.166, 2.254, 15.491], [0.015, 8.697, 15.914], [0.921, 6.397, 16.219], [1.033, 2.121, 16.279], [-1.238, 5.436, 16.819], [1.139, 4.311, 17.327], [-1.033, 7.66, 17.711], [-1.061, 3.266, 17.753], [-0.001, 1.101, 18.308], [1.105, 7.462, 18.763], [2.161, 5.262, 19.252], [-2.222, 5.27, 19.253], [-0.018, 4.245, 19.752], [2.324, 3.106, 20.212], [0.152, 6.453, 20.709], [0.149, 2.106, 20.729], [-3.193, 4.263, 21.211], [2.303, 6.306, 21.683], [3.328, 4.116, 22.151], [-1.05, 4.097, 22.237], [1.166, 3.11, 22.643], [-0.904, 6.332, 23.136], [1.294, 5.31, 23.636], [-3.07, 5.345, 23.653], [-2.14, 3.116, 24.115], [3.46, 5.178, 24.528]]}}], "notes_on_the_results": {"notes": ["the search could add or remove atoms at the chemical potentials given, as if from a reservoir, and the interface energy includes what that gained; had the two crystals been their only source, with pure elements left over, the same cells would give 1.12 J/m², or less if those elements reacted in turn", "the learned potential has this contact's own cell up to 5% from r²SCAN's, so its choice of cells, and the strain energy that the interface energy rests on, are less sure"]}, "run_times": ["structure search with the learned potential PET-MAD, 2 runs (71 to 73 atoms): 304 to 865 s each on 16 vCPUs (AMD EPYC).", "r²SCAN relaxation in our DFT code (73 atoms): 85 s on 16 vCPUs (AMD EPYC).", "r²SCAN single point in our DFT code (73 atoms): 181 s on 16 vCPUs (AMD EPYC)."]}